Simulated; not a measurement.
{"formula": "Sr6GaN5", "space_group": "P6_3/mcm", "property": "vacancy", "of": {"defect": "Sr vacancy", "charge": 0}, "method": {"name": "r²SCAN supercell, relaxed in a fixed cell", "program": "dft", "known_error": "In 25 pure metals the vacancy's energy was 0.3 eV from the measured one on average and up to 1.1 eV off, and five vacancies other than O's in compounds with a gap were 0.2 to 1.1 eV too low; no alloy or metallic compound was checked, and of magnetic compounds only two oxides, whose O vacancies were 0.3 and 0.9 eV too high."}, "notes": ["It is in a supercell of 72 atoms that repeats every 11.6 Å.", "In the compound the chemical potential of Sr is at most its element's, and wherever it is lower, the vacancy costs less by as much.", "Only the neutral defect was calculated, though in a crystal with a gap a charged one may cost less."], "caution": "Some of these results are doubtful; see the notes after them.", "values": {"formation_energy_with_its_atom_put_in_its_element_eV": 4.1, "the_same_with_no_atom_moved_eV": 5.44, "element_as": "fcc Sr (space group Fm-3m, ferromagnetic in r²SCAN, unlike the real metal; the moments lower that metal by about 8 meV per Sr atom)", "change_of_net_moment_muB": null}, "structure": {"cell": {"a": 6.671, "c": 12.989}, "sites": [["Sr", "12k", 0.4077, 0, 0.1241], ["Ga", "2a", 0, 0, 0.25], ["N", "4d", "1/3", "2/3", 0], ["N", "6g", 0.7161, 0, 0.25]], "relaxed_in": "r²SCAN", "starting_structure": "a measured one from the Crystallography Open Database"}, "ground_state": {"method": "r²SCAN", "program": "dft", "energy_above_hull_meV_per_atom": 0, "magnetic_order": "none"}, "notes_on_the_results": {"notes": ["Relaxing moves the nearest atoms: 5 N by 0.22 Å outwards on average.", "It has no moment. A state with 2.0 μB lies 0.31 eV lower in this cell. It was set aside, since it lies higher once each has its estimated correction for band filling. That estimate is rough for such a vacancy, so its moment is unsure. The crystal's gap in r²SCAN is 0.53 eV, and the vacancy leaves 2.0 holes in the valence band or near it. Electrons or holes crowd the band of so small a cell, and an estimate of that, 0.36 eV, has been taken off the energy. Even so, the vacancy's energy can lie 0.5 eV from a lone one's.", "Many real oxides, nitrides and halides trap a hole on one or two anions beside a cation's vacancy, and a functional without exact exchange tends to spread it. So such a vacancy's empty levels may lie much deeper in the gap, and nothing here shows that it is a shallow acceptor.", "A learned potential (PET-OMat) gave DFT its first guess, and found no other low minimum by pushing the atoms around this vacancy. From the undistorted crystal, DFT reached the same energy. Two further starting structures for DFT had a new bond between two of the vacancy's anions. Those gave no clearly lower form. Also relaxed: the same site from a starting structure with bonded anions, 0.04 eV higher, but 0.32 eV lower without our estimates for crowded bands (its largest move is Sr's 0.40 Å).", "The remaining notes are on the crystal's structure and ground state.", "At its size, the gap in r²SCAN is typically 20 to 40% too narrow, by our tests, and can be under half the real one."]}, "run_times": {"this_property": ["The learned potential PET-OMat, relaxations of a supercell with a vacancy (71 atoms, 1 defect position): 38 s on 16 vCPUs (Intel Xeon).", "r²SCAN relaxation in a fixed cell, 9 runs (2×2×2 k-mesh): from 33 s (71 atoms, 4 steps) to 2.6 min (71 atoms, spin-polarised, 9 steps) on 16 vCPUs (AMD EPYC), summing to 12 min.", "r²SCAN single point, 13 runs (71 atoms): from 22 s (2×2×2 k-mesh) to 4.0 min (48 k-points, spin-polarised) on 16 vCPUs (AMD EPYC), summing to 16 min.", "r²SCAN single point, 2 runs (24 atoms): 15 s (24 k-points) and 29 s (144 k-points) on 4 vCPUs (AMD EPYC).", "r²SCAN single point (71 atoms, 2×2×2 k-mesh, spin-polarised): 7.0 min on 4 vCPUs (Intel Xeon).", "Together these used 8.1 vCPU-hours.", "Its runs, timed or not, include those on the perfect crystal, but not any shared ones behind its element's energy."]}}